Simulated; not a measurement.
{"formula": "Ag5PS4Cl2", "space_group": "Amm2", "property": "electronic permittivity and Born charges", "method": {"name": "HSE06 perturbation theory, with the ions held, on the structure from r²SCAN", "program": "dft", "known_error": "In our tests of HSE06 on 19 crystals without moments, the electronic permittivity was typically 2% from the measured one, and at worst 35% too low."}, "notes": ["The indices and the reflectance, at normal incidence, hold well below the gap and above the vibrations, and the polarisability is by Clausius and Mossotti's relation. A single permittivity is a mean over directions, and the single index and the reflectance follow from the mean electronic permittivity. The principal indices are listed lowest first, and the birefringence is their spread.", "Tensors have x along a and y in the plane of a and b, and a Born tensor is that of the atom at its site's listed position, with a row for each direction of the field. An element's sites are numbered in the structure's order.", "The structure's stability wasn't tested in HSE06.", "The remaining notes are on the crystal's structure and ground state.", "r²SCAN puts Cu's and Ag's filled d levels too high, so such a compound's gap is typically 0.6 to 1.1 eV too narrow, and can close."], "structure": {"cell": {"a": 7.419, "b": 11.22, "c": 6.211}, "sites": [["Ag", "2a", 0, 0, 0], ["Ag", "8f", 0.2803, 0.1945, 0.4562], ["P", "2b", 0.5, 0, 0.0547], ["S", "4c", 0.272, 0, 0.2467], ["S", "4e", 0.5, 0.1463, 0.8524], ["Cl", "4d", 0, 0.1698, 0.7053]], "relaxed_in": "r²SCAN", "starting_structure": "a measured one from the Crystallography Open Database"}, "values": {"electronic_permittivity": 5.21, "refractive_index": 2.28, "principal_refractive_indices": [2.242, 2.262, 2.345], "birefringence": 0.103, "reflectance_below_the_gap": 0.153, "electronic_polarisability_Å3_per_formula_unit": 36.0, "electronic_permittivity_tensor": [[5.12, 0, 0], [0, 5.5, 0], [0, 0, 5.02]], "born_charges_e": [{"site": "Ag1", "mean": 1.14, "tensor": [[1.14, 0, 0], [0, 1.17, 0], [0, 0, 1.11]]}, {"site": "Ag2", "mean": 1.19, "tensor": [[1.27, -0.07, -0.08], [0.02, 1.1, 0.01], [-0.04, -0.02, 1.19]]}, {"site": "P", "mean": 2.85, "tensor": [[2.61, 0, 0], [0, 3.47, 0], [0, 0, 2.46]]}, {"site": "S1", "mean": -1.46, "tensor": [[-1.82, 0, 0.69], [0, -1.28, 0], [0.63, 0, -1.3]]}, {"site": "S2", "mean": -1.43, "tensor": [[-0.74, 0, 0], [0, -2.14, 1.02], [0, 0.68, -1.42]]}, {"site": "Cl", "mean": -1.47, "tensor": [[-1.86, 0, 0], [0, -1.1, 0.12], [0, 0.09, -1.45]]}]}, "ground_state": {"method": "r²SCAN", "program": "dft", "energy_above_hull_meV_per_atom": 0, "magnetic_order": "none"}, "run_times": {"this_property": ["HSE06 single point (12 atoms, 3×3×3 k-mesh): 17 s on 16 vCPUs (AMD EPYC).", "HSE06 DFPT permittivity and Born charges with their ground state (12 atoms, 3×3×3 k-mesh, further k-points of its own for the field's response): 3.0 min on 16 vCPUs (AMD EPYC).", "Together these used 53 vCPU-minutes."]}}